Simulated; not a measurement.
{"material": "amorphous SiO₂/largely crystalline HfO₂ with an oxide layer of 75% Al and 25% Sr", "family": "dipole layers between amorphous silica and largely crystalline hafnia", "design": {"dopant": "Al", "codopant": "Sr", "share": 25}, "added_cations_1e14_per_cm2": {"Al": 5.44, "Sr": 1.81}, "method": "Learned potentials made this structure. NEP89 quenched the two films, and PET-MAD relaxed them, and then, with every mass set to 25 u, melted the middle of the stack at 5000 K, held it at 3200 K for 4.5 ps, cooled it to 1400 K in 9 ps and then to 100 K, and relaxed it. r²SCAN at 500 eV (PAW, Γ point, dipole correction) then relaxed it for up to 12 steps, towards 0.12 eV/Å. Atoms tagged 0 stayed where the potentials put them, and those tagged 2 moved as one body. The undoped stacks' and crystalline oxides' values were calculated beforehand in the DFT code, with the same PAW files. A threshold shift is the vacuum step of a blank, which is the same stack with a layer of HfO₂, less this stack's.", "check_against_measurements": "This method missed its check: for six elements, differences between mean shifts were 0.32 V off, where 0.25 was allowed and predicting no change gives 0.44. That supports a large change's direction, and not its size. The other quantities are unchecked. Measured with Al alone, in other stacks: +40 mV for each 10¹⁴/cm² (Suarez-Segovia et al., IEEE Electron Device Letters), and +0.12 V for 0.56 nm of its oxide (Zheng et al., IEEE Transactions on Electron Devices, 2022). Measured with Sr alone, in other stacks: the most negative of five caps of unknown dose (Kirsch et al., Applied Physics Letters, 2008), whose shifts were 0.25 to 0.6 V in size (Sivasubramani et al., VLSI Symposium 2007).", "limits": "There is no silicon channel, gate metal or fixed charge, and the layer was put at the interface by hand. The potentials have no explicit long-range electrostatics. PET-MAD's energies favour large dipoles more than r²SCAN's do, so it probably exaggerates differences between layers. The slab's free faces can set its gap. The melt's height is fixed by an assumed volume for each oxide, which the added thickness mostly repeats.", "note": "This is one small glass. Its step scatters from glass to glass by 0.6 to 1.2 V, depending on the layer, so only the mean of many is a prediction. A state's shares are as the DFT code divides it among the atoms, and another division would give other shares.", "zero_of_the_shifts": "The blank only adds HfO₂ to HfO₂, which should shift nothing, yet its vacuum step lies 0.26 ± 0.05 V from that of the stack with no layer, for an unknown cause. So the zero of these shifts is unsure by about that much, and those from the blank were mostly more negative than the measured ones. This layer's mean shift is negative from the blank and positive from the stack with no layer, so the calculation doesn't show which way it moves a threshold.", "threshold_shift_of_all_cells_V": {"mean": -0.218, "standard_error": 0.081, "cells": 128, "mean_from_the_stack_with_no_layer": 0.046}, "r2SCAN": {"vacuum_step_hafnia_less_silica_eV": -1.365, "slab_gap_eV": 3.539, "highest_filled_state_shares": {"O": 0.95, "Si": 0.0, "Hf": 0.01, "Sr": 0.0, "Al": 0.03}, "lowest_empty_state_shares": {"O": 0.4, "Si": 0.0, "Hf": 0.6, "Sr": 0.0, "Al": 0.0}, "threshold_shift_V": -0.063, "largest_force_left_eV_per_angstrom": 0.098, "dopants": {"Al": {"effective_coordination_number": 3.96, "oxygen_bond_angstrom": 1.77, "share_of_its_oxygens_on_Si": 0.25, "share_of_its_oxygens_on_Hf": 0.6}, "Sr": {"effective_coordination_number": 5.38, "oxygen_bond_angstrom": 2.531, "share_of_its_oxygens_on_Si": 0.5, "share_of_its_oxygens_on_Hf": 0.5}}, "Si_O_Si_bridges": 43, "oxygens_on_one_Si": 10, "O_O_bonds": 0}, "structure_from_the_learned_potentials": {"cell_angstrom": [10.5, 10.5, 28.0], "elements": "O Si Si Si O O O Si O O O Si Si O Si O Si Si Si O Si O O Si O O O Si Si O O O O O Si O O Si O O Si O O O O Si O O Si O O O O Si O Si O O O Si Si O O Si O O O O O O O O O O O O O O O Hf O O O Hf O O O Hf O O Hf O Hf O O O O Hf O O O Hf O O Hf O O Hf Hf Hf O O O Hf O Hf O O O O O Hf Hf Hf Hf O O O Hf Hf O O Hf O O O Hf Hf Hf O Hf O O O O Sr Al O O O Al O O O Al Al O O Sr O Al Al O", "tags": "0011110000011011100100011010011000111010011111001101010011111000110111101221211111121212122121112112222112212112212122121212211112221222112122211111111111111111111", "positions_angstrom": [[3.377, 3.662, 5.696], [4.443, 4.417, 6.68], [7.206, 6.625, 8.822], [2.729, 1.488, 13.901], [7.828, 7.044, 12.002], [0.756, 6.159, 12.059], [4.053, 10.207, 8.145], [3.452, 9.07, 7.142], [10.32, 10.194, 5.51], [0.429, 7.787, 6.793], [9.6, 4.135, 7.008], [3.862, 8.357, 11.755], [4.72, 0.176, 9.564], [0.727, 4.237, 5.053], [6.795, 2.947, 15.781], [4.225, 1.724, 9.775], [0.89, 7.601, 11.292], [1.226, 7.245, 8.142], [0.24, 4.218, 8.126], [3.299, 5.258, 12.999], [5.361, 7.169, 6.625], [0.87, 9.965, 7.965], [9.397, 2.346, 5.019], [8.497, 8.243, 11.057], [0.737, 1.12, 9.934], [4.699, 8.564, 6.238], [8.218, 1.927, 10.609], [9.644, 3.925, 5.421], [10.428, 0.563, 8.64], [2.201, 8.406, 11.848], [9.005, 10.46, 9.12], [4.219, 6.012, 6.558], [7.773, 5.666, 7.652], [6.551, 6.678, 5.633], [1.308, 2.15, 11.071], [6.978, 9.786, 14.131], [9.89, 3.793, 9.446], [0.819, 9.331, 6.465], [2.98, 3.022, 14.435], [2.749, 7.837, 7.98], [1.814, 3.294, 5.899], [8.258, 7.66, 9.526], [1.203, 6.454, 15.038], [4.496, 8.331, 13.23], [8.226, 3.718, 15.714], [4.398, 5.451, 11.847], [6.019, 4.172, 6.288], [0.948, 5.666, 8.238], [7.809, 0.404, 10.122], [6.345, 0.349, 9.438], [9.992, 1.498, 7.387], [10.005, 8.419, 11.569], [1.41, 1.772, 5.489], [3.766, 3.283, 9.669], [2.364, 9.515, 6.014], [7.235, 5.285, 6.143], [4.216, 6.884, 11.076], [2.208, 3.22, 10.218], [0.872, 7.64, 9.669], [9.182, 3.241, 10.814], [7.24, 5.568, 11.536], [4.112, 3.984, 8.205], [5.928, 7.349, 8.152], [10.37, 1.303, 5.805], [6.739, 5.64, 10.013], [10.49, 2.882, 11.709], [1.483, 3.366, 7.497], [7.789, 9.696, 11.23], [4.331, 9.599, 10.738], [8.336, 4.381, 11.61], [4.46, 4.228, 10.781], [8.346, 4.826, 5.026], [0.271, 3.668, 14.448], [3.361, 5.464, 21.163], [10.36, 0.213, 21.16], [7.762, 9.578, 16.802], [6.86, 7.991, 20.973], [6.966, 2.07, 17.231], [5.471, 3.941, 15.888], [1.635, 5.916, 17.581], [4.992, 4.214, 19.092], [10.414, 4.845, 17.398], [1.848, 0.754, 15.119], [10.361, 3.99, 22.549], [1.619, 1.743, 19.132], [8.609, 2.696, 22.92], [8.614, 1.752, 19.294], [1.61, 1.326, 21.443], [6.838, 4.83, 17.724], [5.11, 7.948, 22.929], [3.361, 3.988, 22.546], [1.619, 9.393, 19.479], [5.112, 1.326, 21.443], [8.739, 6.47, 15.615], [1.72, 4.324, 19.05], [4.999, 1.593, 19.18], [3.359, 2.737, 20.96], [8.763, 0.619, 17.613], [3.346, 7.229, 17.276], [1.614, 5.136, 22.98], [3.36, 0.21, 21.157], [8.61, 6.582, 21.46], [1.61, 2.696, 22.914], [3.471, 2.09, 17.108], [1.388, 5.075, 13.621], [8.611, 10.393, 22.977], [10.361, 5.466, 21.168], [6.973, 8.455, 18.553], [10.36, 9.246, 22.556], [3.323, 8.468, 18.936], [1.639, 6.894, 19.314], [5.111, 2.695, 22.915], [10.353, 2.741, 20.962], [8.577, 5.704, 17.434], [5.111, 5.135, 22.979], [10.435, 8.575, 18.934], [10.352, 7.993, 20.974], [8.608, 7.95, 22.935], [0.053, 10.157, 17.503], [6.859, 2.739, 20.961], [6.397, 7.201, 17.027], [8.61, 1.329, 21.446], [6.896, 3.202, 18.95], [5.113, 6.578, 21.457], [6.862, 3.988, 22.548], [5.222, 9.474, 18.755], [5.046, 6.92, 19.333], [8.62, 9.603, 19.123], [1.596, 0.862, 17.192], [3.361, 9.244, 22.552], [6.863, 5.464, 21.165], [1.612, 10.391, 22.974], [10.43, 3.322, 18.909], [5.11, 10.391, 22.975], [1.608, 7.95, 22.927], [8.612, 5.137, 22.981], [5.047, 5.81, 17.695], [3.352, 3.102, 18.924], [6.861, 9.244, 22.555], [0.248, 7.492, 17.207], [1.611, 6.579, 21.457], [6.862, 0.211, 21.16], [3.358, 7.989, 20.972], [8.573, 7.027, 19.0], [3.063, 10.053, 17.552], [3.178, 8.985, 15.152], [4.705, 0.421, 17.737], [9.728, 8.853, 14.712], [2.046, 1.558, 12.39], [5.138, 10.469, 16.12], [3.822, 3.379, 15.899], [4.08, 0.62, 13.756], [8.672, 4.241, 19.156], [3.263, 4.678, 16.997], [5.69, 0.43, 14.535], [8.445, 9.954, 15.054], [5.945, 5.417, 12.516], [6.454, 1.993, 14.564], [6.716, 7.404, 14.371], [9.03, 1.07, 15.477], [10.206, 7.409, 15.481], [9.702, 2.755, 15.464], [10.396, 2.267, 17.139]]}, "structure_after_r2SCAN": {"cell_angstrom": [10.5, 10.5, 28.0], "elements": "O Si Si Si O O O Si O O O Si Si O Si O Si Si Si O Si O O Si O O O Si Si O O O O O Si O O Si O O Si O O O O Si O O Si O O O O Si O Si O O O Si Si O O Si O O O O O O O O O O O O O O O Hf O O O Hf O O O Hf O O Hf O Hf O O O O Hf O O O Hf O O Hf O O Hf Hf Hf O O O Hf O Hf O O O O O Hf Hf Hf Hf O O O Hf Hf O O Hf O O O Hf Hf Hf O Hf O O O O Sr Al O O O Al O O O Al Al O O Sr O Al Al O", "tags": "0011110000011011100100011010011000111010011111001101010011111000110111101221211111121212122121112112222112212112212122121212211112221222112122211111111111111111111", "positions_angstrom": [[3.377, 3.662, 5.696], [4.443, 4.417, 6.68], [7.226, 6.651, 8.795], [2.7, 1.832, 13.727], [7.954, 7.112, 11.906], [0.735, 6.362, 11.918], [4.053, 10.207, 8.145], [3.452, 9.07, 7.142], [10.32, 10.194, 5.51], [0.429, 7.787, 6.793], [9.6, 4.135, 7.008], [3.877, 8.505, 11.622], [4.718, 0.297, 9.502], [0.727, 4.237, 5.053], [6.767, 3.559, 15.26], [4.192, 1.818, 9.765], [0.883, 7.805, 11.194], [1.226, 7.245, 8.142], [0.24, 4.218, 8.126], [3.388, 5.665, 12.948], [5.361, 7.169, 6.625], [0.87, 9.965, 7.965], [9.397, 2.346, 5.019], [8.529, 8.326, 10.93], [0.764, 1.17, 9.871], [4.699, 8.564, 6.238], [8.157, 1.967, 10.571], [9.644, 3.925, 5.421], [10.428, 0.563, 8.64], [2.217, 8.573, 11.721], [9.006, 10.482, 9.131], [4.219, 6.012, 6.558], [7.773, 5.666, 7.652], [6.551, 6.678, 5.633], [1.258, 2.246, 10.986], [6.963, 10.333, 13.766], [9.854, 3.822, 9.43], [0.819, 9.331, 6.465], [2.933, 3.416, 14.091], [2.749, 7.837, 7.98], [1.814, 3.294, 5.899], [8.307, 7.702, 9.421], [1.205, 6.998, 14.811], [4.493, 8.544, 13.094], [8.199, 4.302, 15.152], [4.46, 5.653, 11.763], [6.019, 4.172, 6.288], [0.948, 5.666, 8.238], [7.767, 0.456, 10.066], [6.332, 0.467, 9.33], [9.992, 1.498, 7.387], [10.016, 8.648, 11.449], [1.41, 1.772, 5.489], [3.733, 3.376, 9.679], [2.364, 9.515, 6.014], [7.235, 5.285, 6.143], [4.29, 7.059, 10.933], [2.154, 3.343, 10.161], [0.819, 7.736, 9.598], [9.129, 3.267, 10.786], [7.301, 5.644, 11.521], [4.112, 3.984, 8.205], [5.928, 7.349, 8.152], [10.37, 1.303, 5.805], [6.78, 5.692, 10.004], [10.419, 2.867, 11.662], [1.483, 3.366, 7.497], [7.682, 9.699, 11.118], [4.362, 9.756, 10.688], [8.326, 4.409, 11.612], [4.402, 4.359, 10.782], [8.346, 4.826, 5.026], [0.311, 4.113, 14.157], [3.314, 6.296, 20.704], [10.313, 1.045, 20.7], [7.795, 10.12, 16.393], [6.813, 8.823, 20.513], [6.991, 2.77, 16.766], [5.424, 4.506, 15.446], [1.567, 6.594, 17.134], [4.935, 4.968, 18.626], [10.357, 5.487, 16.943], [1.827, 1.168, 14.946], [10.314, 4.822, 22.089], [1.574, 2.495, 18.77], [8.562, 3.528, 22.46], [8.568, 2.502, 18.85], [1.564, 2.159, 20.983], [6.803, 5.518, 17.214], [5.063, 8.781, 22.469], [3.314, 4.821, 22.086], [1.554, 10.269, 18.733], [5.066, 2.158, 20.983], [8.706, 7.044, 15.182], [1.658, 5.074, 18.598], [5.021, 2.378, 18.76], [3.312, 3.57, 20.5], [8.642, 1.303, 17.174], [3.312, 7.871, 16.835], [1.568, 5.968, 22.52], [3.314, 1.043, 20.697], [8.564, 7.414, 21.0], [1.563, 3.528, 22.454], [3.42, 2.704, 16.77], [1.479, 5.487, 13.508], [8.564, 11.225, 22.517], [10.315, 6.298, 20.708], [6.909, 9.169, 18.13], [10.313, 10.078, 22.096], [3.323, 9.157, 18.456], [1.59, 7.715, 18.846], [5.064, 3.527, 22.455], [10.306, 3.574, 20.502], [8.55, 6.421, 17.052], [5.064, 5.967, 22.519], [10.308, 9.285, 18.45], [10.305, 8.825, 20.514], [8.561, 8.782, 22.475], [-0.128, 10.758, 16.988], [6.812, 3.571, 20.501], [6.342, 7.887, 16.598], [8.563, 2.161, 20.986], [6.838, 3.92, 18.465], [5.066, 7.41, 20.997], [6.815, 4.82, 22.088], [5.214, 10.223, 18.422], [5.006, 7.668, 18.862], [8.524, 10.353, 18.735], [1.557, 1.284, 17.069], [3.314, 10.076, 22.092], [6.816, 6.296, 20.705], [1.565, 11.224, 22.514], [10.349, 4.015, 18.432], [5.063, 11.223, 22.515], [1.561, 8.782, 22.467], [8.566, 5.969, 22.521], [5.004, 6.496, 17.234], [3.284, 3.861, 18.464], [6.814, 10.076, 22.095], [0.084, 8.099, 16.801], [1.564, 7.411, 20.997], [6.815, 1.043, 20.7], [3.312, 8.821, 20.512], [8.526, 7.767, 18.617], [3.218, 10.654, 17.056], [3.136, 9.465, 14.809], [4.726, 1.166, 17.368], [9.739, 9.416, 14.26], [2.035, 1.654, 12.248], [5.372, 11.274, 15.852], [3.792, 3.929, 15.501], [4.074, 0.994, 13.56], [8.614, 4.981, 18.698], [3.191, 5.301, 16.508], [5.74, 1.015, 14.197], [8.448, 10.486, 14.659], [5.976, 5.602, 12.459], [6.422, 2.609, 14.035], [6.694, 7.937, 14.033], [8.937, 1.632, 15.047], [10.161, 7.976, 15.048], [9.64, 3.271, 15.072], [10.314, 2.837, 16.757]]}, "run_times": ["melt and quench of 2 cells with the learned potential PET-MAD, 64 runs (163 atoms): 3,071 to 5,896 s each on 4 vCPUs (AMD EPYC, Intel Xeon).", "r²SCAN relaxation, 128 runs (163 atoms): 116 to 960 s each on 16 vCPUs (AMD EPYC, Intel Xeon).", "HSE06 single point, 4 runs (163 atoms): 497 to 855 s each on 16 vCPUs (AMD EPYC, Intel Xeon)."]}